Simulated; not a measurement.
{"formula": "LaN", "space_group": "Fm-3m", "property": "cell", "units": {"volume": "Å³ per atom", "a": "Å"}, "notes": ["The measured volume is a single paper's, mostly at room temperature, and other papers' can differ from it by 1 or 2%.", "A calculated cell leaves out zero-point and thermal expansion, unless its method names them.", "The starting structure is a measured one from the Crystallography Open Database, with 2 atoms in the primitive cell.", "A method without structure_from relaxed the crystal itself. Its time sums all of its runs on this crystal, with any search of magnetic orders. A method with structure_from starts from that ground state, whose runs its time leaves out, and so does one with relaxed_again_from, which then relaxes the crystal by its own method. Runs on elements and free atoms, which many crystals share, are mostly left out too. Machines differ, so like runs' times can differ severalfold. K-points are counted before symmetry."], "caution": "Some of these results are doubtful; see the notes after them.", "calculated": {"learned potentials": [{"method": "MACE-MPA-0 (a learned potential that was trained on PBE), at its own relaxed structure and not DFT's", "program": "UPET 0.3.1; MACE 0.3.16; ASE 3.30", "calculation": "a look by learned potentials", "caution": "Some of these results are doubtful; see the notes after them.", "values": {"volume": 18.62}, "vCPU_hours": 0.24, "longest_run": "The learned potentials MACE-MPA-0, PET-MAD, PET-OMat and PET-OMATPES, relaxation in each (4 atoms): 41 s on 4 vCPUs (AMD EPYC)", "time_is_shared_with": ["PET-MAD", "PET-OMATPES", "PET-OMat"]}, {"method": "PET-MAD (a learned potential that was trained on r²SCAN), at its own relaxed structure and not DFT's", "program": "UPET 0.3.1; MACE 0.3.16; ASE 3.30", "calculation": "a look by learned potentials", "caution": "Some of these results are doubtful; see the notes after them.", "values": {"volume": 17.92}, "vCPU_hours": 0.24, "longest_run": "The learned potentials MACE-MPA-0, PET-MAD, PET-OMat and PET-OMATPES, relaxation in each (4 atoms): 41 s on 4 vCPUs (AMD EPYC)", "time_is_shared_with": ["PET-OMATPES", "PET-OMat", "MACE-MPA-0"]}, {"method": "PET-OMat (a learned potential that was trained on PBE), at its own relaxed structure and not DFT's", "program": "UPET 0.3.1; MACE 0.3.16; ASE 3.30", "calculation": "a look by learned potentials", "caution": "Some of these results are doubtful; see the notes after them.", "values": {"volume": 18.69}, "vCPU_hours": 0.24, "longest_run": "The learned potentials MACE-MPA-0, PET-MAD, PET-OMat and PET-OMATPES, relaxation in each (4 atoms): 41 s on 4 vCPUs (AMD EPYC)", "time_is_shared_with": ["PET-MAD", "PET-OMATPES", "MACE-MPA-0"]}, {"method": "PET-OMATPES (a learned potential that was trained on r²SCAN), at its own relaxed structure and not DFT's", "program": "UPET 0.3.1; MACE 0.3.16; ASE 3.30", "calculation": "a look by learned potentials", "caution": "Some of these results are doubtful; see the notes after them.", "values": {"volume": 18.63}, "vCPU_hours": 0.24, "longest_run": "The learned potentials MACE-MPA-0, PET-MAD, PET-OMat and PET-OMATPES, relaxation in each (4 atoms): 41 s on 4 vCPUs (AMD EPYC)", "time_is_shared_with": ["PET-MAD", "PET-OMat", "MACE-MPA-0"]}], "the local density approximation": [{"method": "LDA", "program": "our DFT code", "values": {"volume": 17.74, "a": 5.216}, "vCPU_hours": 0.022, "longest_run": "Our DFT code, LDA relaxation (2 atoms, 14×14×14 k-mesh, 5 steps): 4 s on 4 vCPUs (AMD EPYC)"}], "GGAs": [{"method": "AM05", "program": "VASP 6.6.1", "values": {"volume": 18.13, "a": 5.254}}, {"method": "BLYP", "program": "our DFT code", "values": {"volume": 19.44, "a": 5.377}, "vCPU_hours": 0.011, "longest_run": "Our DFT code, BLYP relaxation (2 atoms, 8×8×8 k-mesh, 6 steps): 2 s on 4 vCPUs (AMD EPYC)"}, {"method": "PBE", "program": "VASP 6.6.1", "values": {"volume": 18.71, "a": 5.31}}, {"method": "PBE", "program": "our DFT code", "values": {"volume": 18.73, "a": 5.311}, "vCPU_hours": 0.039, "longest_run": "Our DFT code, PBE relaxation (2 atoms, 18×18×18 k-mesh, 4 steps): 5 s on 4 vCPUs (AMD EPYC)"}, {"method": "PBEsol", "program": "our DFT code", "values": {"volume": 18.11, "a": 5.252}, "vCPU_hours": 0.037, "longest_run": "Our DFT code, PBEsol relaxation (2 atoms, 18×18×18 k-mesh, 4 steps): 5 s on 4 vCPUs (AMD EPYC)"}, {"method": "PBEsol", "program": "VASP 6.6.1", "values": {"volume": 18.1, "a": 5.251}}, {"method": "revPBE", "program": "our DFT code", "values": {"volume": 19.01, "a": 5.337}, "vCPU_hours": 0.021, "longest_run": "Our DFT code, revPBE relaxation (2 atoms, 18×18×18 k-mesh, 4 steps): 4 s on 4 vCPUs (AMD EPYC)"}, {"method": "RPBE", "program": "our DFT code", "values": {"volume": 19.12, "a": 5.348}, "vCPU_hours": 0.011, "longest_run": "Our DFT code, RPBE relaxation (2 atoms, 8×8×8 k-mesh, 6 steps): 2 s on 4 vCPUs (AMD EPYC)"}], "GGAs with dispersion forces": [{"method": "BEEF-vdW", "program": "VASP 6.6.1", "values": {"volume": 18.89, "a": 5.327}}, {"method": "optB86b-vdW", "program": "VASP 6.6.1", "values": {"volume": 18.38, "a": 5.278}}, {"method": "optB88-vdW", "program": "VASP 6.6.1", "values": {"volume": 18.61, "a": 5.3}}, {"method": "PBE+D3", "program": "our DFT code", "values": {"volume": 18.29, "a": 5.269}, "vCPU_hours": 0.024, "longest_run": "Our DFT code, PBE+D3 relaxation (2 atoms, 8×8×8 k-mesh, 5 steps): 4 s on 4 vCPUs (Intel Xeon)"}, {"method": "rev-vdW-DF2", "program": "VASP 6.6.1", "values": {"volume": 18.42, "a": 5.282}}, {"method": "revPBE+D3", "program": "our DFT code", "values": {"volume": 18.21, "a": 5.262}, "vCPU_hours": 0.023, "longest_run": "Our DFT code, revPBE+D3 relaxation (2 atoms, 8×8×8 k-mesh, 5 steps): 5 s on 4 vCPUs (Intel Xeon)"}, {"method": "rVV10", "program": "VASP 6.6.1", "values": {"volume": 19.07, "a": 5.344}}, {"method": "vdW-DF-cx", "program": "VASP 6.6.1", "values": {"volume": 18.19, "a": 5.26}}, {"method": "vdW-DF2", "program": "VASP 6.6.1", "values": {"volume": 19.84, "a": 5.414}}, {"method": "vdW-DF3-opt2", "program": "VASP 6.6.1", "values": {"volume": 18.36, "a": 5.276}}], "meta-GGAs": [{"method": "LAK", "program": "VASP 6.6.1", "values": {"volume": 19.2, "a": 5.355}}, {"method": "MS2", "program": "VASP 6.6.1", "values": {"volume": 18.32, "a": 5.272}}, {"method": "revTPSS", "program": "VASP 6.6.1", "values": {"volume": 18.54, "a": 5.294}}, {"method": "r²SCAN", "program": "our DFT code", "values": {"volume": 18.66, "a": 5.305}, "vCPU_hours": 0.024, "longest_run": "Our DFT code, r²SCAN relaxation (2 atoms, 14×14×14 k-mesh, 5 steps): 4 s on 4 vCPUs (AMD EPYC)"}, {"method": "r²SCAN", "program": "VASP 6.6.1", "values": {"volume": 18.68, "a": 5.307}}, {"method": "r²SCAN", "program": "ABINIT 10.8.3", "values": {"volume": 18.77, "a": 5.315}}, {"method": "r²SCAN+D3", "program": "our DFT code", "values": {"volume": 18.47, "a": 5.287}, "vCPU_hours": 0.016, "longest_run": "Our DFT code, r²SCAN+D3 relaxation (2 atoms, 14×14×14 k-mesh, 5 steps): 5 s on 4 vCPUs (AMD EPYC)"}, {"method": "r²SCAN+D4", "program": "our DFT code", "values": {"volume": 18.51, "a": 5.291}, "vCPU_hours": 0.014, "longest_run": "Our DFT code, r²SCAN+D4 relaxation (2 atoms, 14×14×14 k-mesh, 5 steps): 5 s on 4 vCPUs (AMD EPYC)"}, {"method": "r²SCAN+rVV10", "program": "our DFT code", "values": {"volume": 18.5, "a": 5.29}, "vCPU_hours": 0.028, "longest_run": "Our DFT code, r²SCAN+rVV10 relaxation (2 atoms, 14×14×14 k-mesh, 5 steps): 4 s on 4 vCPUs (AMD EPYC)"}, {"method": "SCAN", "program": "VASP 6.6.1", "values": {"volume": 18.56, "a": 5.295}}], "hybrid functionals": [{"method": "B3LYP", "program": "our DFT code", "values": {"volume": 19.08, "a": 5.344}, "vCPU_hours": 0.35, "longest_run": "Our DFT code, B3LYP single point with band energies (2 atoms, 7×7×7 k-mesh, bands at 1 k-point): 25 s on 16 vCPUs (Intel Xeon)"}, {"method": "HSE06", "program": "our DFT code", "values": {"volume": 18.49, "a": 5.288}, "vCPU_hours": 0.099, "longest_run": "Our DFT code, HSE06 relaxation (2 atoms, 6×6×6 k-mesh, 4 steps): 6 s on 16 vCPUs (AMD EPYC)"}, {"method": "HSE06", "program": "VASP 6.6.1", "values": {"volume": 18.46, "a": 5.285}}, {"method": "HSE06+D3", "program": "our DFT code", "values": {"volume": 17.87, "a": 5.229}, "vCPU_hours": 0.44, "longest_run": "Our DFT code, HSE06+D3 relaxation (2 atoms, 6×6×6 k-mesh, 5 steps): 67 s on 16 vCPUs (AMD EPYC)"}, {"method": "HSEsol", "program": "our DFT code", "values": {"volume": 18.13, "a": 5.254}, "vCPU_hours": 0.26, "longest_run": "Our DFT code, HSEsol relaxation (2 atoms, 6×6×6 k-mesh, 5 steps): 27 s on 16 vCPUs (AMD EPYC)"}, {"method": "PBE0", "program": "our DFT code", "values": {"volume": 18.51, "a": 5.29}, "vCPU_hours": 0.09, "longest_run": "Our DFT code, PBE0 relaxation (2 atoms, 6×6×6 k-mesh, 4 steps): 6 s on 16 vCPUs (AMD EPYC)"}, {"method": "r²SCAN0", "program": "our DFT code", "values": {"volume": 18.53, "a": 5.293}, "vCPU_hours": 0.18, "longest_run": "Our DFT code, r²SCAN0 relaxation (2 atoms, 6×6×6 k-mesh, 4 steps): 23 s on 16 vCPUs (AMD EPYC)"}, {"method": "r²SCANh", "program": "our DFT code", "values": {"volume": 18.61, "a": 5.3}, "vCPU_hours": 0.3, "longest_run": "Our DFT code, r²SCANh relaxation (2 atoms, 6×6×6 k-mesh, 4 steps): 27 s on 16 vCPUs (Intel Xeon)"}]}, "without_a_value": [{"methods": ["r²SCAN-L in VASP"], "why": "Our set-up doesn't run it."}, {"methods": ["OFR2 in VASP"], "why": "Our set-up doesn't run it."}], "notes_on_the_results": {"notes_on_several_methods": [{"methods": ["MACE-MPA-0 (a learned potential that was trained on PBE), at its own relaxed structure and not DFT's", "PET-MAD (a learned potential that was trained on r²SCAN), at its own relaxed structure and not DFT's", "PET-OMat (a learned potential that was trained on PBE), at its own relaxed structure and not DFT's", "PET-OMATPES (a learned potential that was trained on r²SCAN), at its own relaxed structure and not DFT's"], "note": "The two that learned r²SCAN differ by 4% in volume, so the structure above is doubtful, and the other's may be the nearer to r²SCAN's own."}]}}